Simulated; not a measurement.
{"formula": "C13H13AgN4O4S", "space_group": "P-1", "property": "Bader charges", "method": {"name": "r²SCAN+rVV10, with Bader's analysis of the density", "program": "our DFT code", "known_error": "In our tests on over 100 crystals, our DFT code's and VASP's mean charges of an element differed by 0.01 e in the median, and by about 0.3 e at most, in perchlorates, where our DFT code's match a calculation with all the electrons."}, "notes": ["Sites are numbered by element in the order of the structure's list, and are given only where an element's atoms differ by 0.05 e or more.", "A Bader charge is not an oxidation state: in a salt it's usually smaller, and in an alloy it also counts how the atoms share the space.", "Our own script averages the atoms' charges, and gives any maximum of the density on a bond between two like atoms of a non-metal or metalloid to those atoms.", "The remaining notes are on the crystal's structure and ground state.", "r²SCAN+rVV10 puts Cu's and Ag's filled d levels too high, so such a compound's gap is typically 0.6 to 1.1 eV too narrow, and can close."], "structure": {"cell": {"a": 7.973, "b": 9.305, "c": 10.386, "alpha": 92.78, "beta": 71.92, "gamma": 77.19}, "sites": [["Ag", "2i", 0.192, 0.4472, 0.0894], ["C", "2i", 0.0605, 0.2712, 0.3524], ["C", "2i", 0.0893, 0.1575, 0.4327], ["C", "2i", 0.1047, 0.8142, 0.1422], ["C", "2i", 0.2307, 0.8425, 0.8451], ["C", "2i", 0.213, 0.5609, 0.4758], ["C", "2i", 0.2359, 0.0362, 0.3771], ["C", "2i", 0.276, 0.8761, 0.7114], ["C", "2i", 0.3121, 0.1435, 0.1712], ["C", "2i", 0.3293, 0.7115, 0.8725], ["C", "2i", 0.3513, 0.0277, 0.2438], ["C", "2i", 0.418, 0.7829, 0.6083], ["C", "2i", 0.4699, 0.6131, 0.7691], ["C", "2i", 0.4823, 0.3491, 0.3635], ["O", "2i", 0.1539, 0.4472, 0.8248], ["O", "2i", 0.2183, 0.6307, 0.3781], ["O", "2i", 0.2738, 0.2496, 0.8997], ["O", "2i", 0.295, 0.2431, 0.686], ["N", "2i", 0.0806, 0.6022, 0.6037], ["N", "2i", 0.1713, 0.2635, 0.2231], ["N", "2i", 0.242, 0.3126, 0.8027], ["N", "2i", 0.3358, 0.4313, 0.4734], ["H", "2i", -0.0091, 0.818, 0.1046], ["H", "2i", -0.0033, 0.1673, 0.5352], ["H", "2i", 0.0975, 0.5396, 0.6792], ["H", "2i", 0.0728, 0.7834, 0.2452], ["H", "2i", 0.1232, 0.9192, 0.9253], ["H", "2i", 0.1401, 0.9207, 0.1409], ["H", "2i", 0.203, 0.9793, 0.6888], ["H", "2i", 0.2592, 0.9468, 0.4374], ["H", "2i", 0.3111, 0.3786, 0.559], ["H", "2i", 0.3962, 0.1432, 0.0667], ["H", "2i", 0.4576, 0.8117, 0.5054], ["H", "2i", 0.4557, 0.4894, 0.209], ["H", "2i", 0.4686, 0.9349, 0.1983], ["S", "2i", 0.2992, 0.6698, 0.0419]], "relaxed_in": "r²SCAN+rVV10", "starting_structure": "a measured one from the Crystallography Open Database"}, "values": {"mean_charges_e": {"Ag": 0.61, "C": 0.27, "O": -0.75, "N": -0.77, "H": 0.14, "S": 0.08}, "charges_of_unlike_sites_e": {"C1": 1.0, "C2": 0.0, "C3": -0.16, "C4": -0.01, "C5": 1.99, "C6": -0.03, "C7": -0.01, "C8": 0.51, "C9": -0.18, "C10": -0.01, "C11": -0.02, "C12": 0.01, "C13": 0.4, "O1": -0.61, "O2": -1.25, "O3": -0.57, "O4": -0.56, "N1": -1.32, "N2": -1.3, "N3": 0.88, "N4": -1.34, "H1": 0.08, "H2": 0.11, "H3": 0.49, "H4": 0.1, "H5": 0.04, "H6": 0.07, "H7": 0.06, "H8": 0.07, "H9": 0.49, "H10": 0.08, "H11": 0.08, "H12": 0.1, "H13": 0.12}, "mean_basin_volumes_Å3": {"Ag": 21.1, "C": 9.8, "O": 16.0, "N": 11.5, "H": 5.4, "S": 21.7}}, "ground_state": {"method": "r²SCAN+rVV10", "program": "our DFT code", "energy_above_hull_meV_per_atom": 314, "magnetic_order": "none"}, "run_times": {"this_property": ["Our DFT code, r²SCAN+rVV10 single point with Bader charges (72 atoms, 72 k-points): 53 s on 16 vCPUs (AMD EPYC)."]}}